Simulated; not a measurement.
{"formula": "Te", "space_group": "R-3", "property": "Seebeck coefficient against doping and temperature", "of": {"carriers": "electrons"}, "method": {"name": "Boltzmann equation at a constant relaxation time, on HSE06's bands with spin–orbit coupling, as our own script fitted them to its levels and r²SCAN's", "program": "The DFT code and BoltzTraP2 26.3.1", "known_error": "In our tests on 16 doped crystals with gaps under 1 eV in r²SCAN, it missed 66 measured coefficients by 20 μV/K in the median, and nine in ten by under 70."}, "notes": ["BoltzTraP2 interpolated the bands from 796 k-points that symmetry leaves distinct, and misses further points near the edges by about 8 meV.", "Each mass is that of one parabolic band with as many electrons and the same conductivity or Seebeck coefficient. Those are of the electrons alone, and count the undoped crystal's own among them.", "The values without an axis are for grains of all orientations side by side.", "While one sign of carrier conducts, the coefficient depends on how the relaxation time changes with energy, and not on its length. The second set of values has scattering in proportion to the density of states, which in doped crystals missed measurements by more, nearly always falling short, and sometimes had the wrong sign.", "Doping only moves the Fermi level in the static crystal's bands, which is crude at 10²¹ per cm³. Phonon drag and polarons are left out, and whether the crystal can be so doped or so heated isn't calculated.", "The remaining notes are on the crystal's structure and ground state.", "Without spin–orbit coupling, a narrow gap in r²SCAN+rVV10 of a compound of Sb, Te, Hg or Tl can be too wide as well as too narrow."], "caution": "Some of these results are doubtful; see the notes after them.", "structure": {"cell": {"a": 12.228, "c": 4.813}, "sites": [["Te", "18f", 0.0377, 0.2191, 0.1476]], "relaxed_in": "r²SCAN+rVV10", "starting_structure": "a calculated one from the Alexandria database"}, "values": {"net_doping_per_cm3": [1e+18, 1e+19, 1e+20, 1e+21], "seebeck_coefficient_microvolt_per_K": {"300 K": [-480, -291, -153, -68], "600 K": [-634, -447, -264, -116], "900 K": [-86, -455, -325, -151]}, "seebeck_coefficient_with_scattering_by_density_of_states_microvolt_per_K": {"300 K": [-384, -193, -37, -29], "600 K": [-508, -316, -135, -43], "900 K": [-164, -362, -209, -72]}, "seebeck_coefficient_by_axis_microvolt_per_K": {"a": {"300 K": [-479, -289, -151, -66], "600 K": [-630, -443, -260, -113], "900 K": [-64, -448, -321, -148]}, "c": {"300 K": [-490, -301, -167, -79], "600 K": [-656, -467, -283, -130], "900 K": [-202, -489, -342, -164]}}, "conductivity_over_relaxation_time_1e18_per_ohm_m_s": {"300 K": [0.15, 1.4, 12, 74], "600 K": [0.098, 0.96, 8.9, 66], "900 K": [0.34, 0.8, 7.1, 58]}, "conductivity_over_relaxation_time_by_axis_1e18_per_ohm_m_s": {"a": {"300 K": [0.19, 1.8, 15, 90], "600 K": [0.12, 1.2, 11, 80], "900 K": [0.43, 0.99, 8.7, 70]}, "c": {"300 K": [0.066, 0.64, 5.6, 42], "600 K": [0.049, 0.49, 4.7, 39], "900 K": [0.17, 0.44, 4.0, 35]}}, "undoped_seebeck_coefficient_microvolt_per_K": {"600 K": 28, "900 K": 42}, "undoped_seebeck_coefficient_with_scattering_by_density_of_states_microvolt_per_K": {"600 K": -191, "900 K": -68}, "undoped_seebeck_coefficient_by_axis_microvolt_per_K": {"a": {"600 K": 47, "900 K": 65}, "c": {"600 K": -79, "900 K": -79}}, "undoped_conductivity_over_relaxation_time_1e18_per_ohm_m_s": {"600 K": 0.014, "900 K": 0.34}, "undoped_conductivity_over_relaxation_time_by_axis_1e18_per_ohm_m_s": {"a": {"600 K": 0.018, "900 K": 0.43}, "c": {"600 K": 0.0063, "900 K": 0.16}}, "undoped_carriers_of_each_sign_per_cm3": {"600 K": 7.1e+16, "900 K": 2.2e+18}, "fermi_level_above_the_conduction_band_bottom_eV": {"300 K": [-0.07, -0.01, 0.07, 0.19], "600 K": [-0.24, -0.12, 0.01, 0.17], "900 K": [-0.36, -0.25, -0.07, 0.14]}, "conductivity_mass_in_electron_masses": {"300 K": [0.19, 0.2, 0.24, 0.38], "600 K": [0.29, 0.29, 0.32, 0.42], "900 K": [0.38, 0.38, 0.4, 0.48]}, "seebeck_mass_in_electron_masses": {"300 K": [0.9, 0.95, 1.4, 2.3], "600 K": [1.6, 1.6, 1.8, 2.2], "900 K": [1.9, 1.9, 1.9, 2.1]}, "highest_power_factor_over_relaxation_time_1e10_W_per_m_K2_s": {"300 K": 41, "600 K": 95, "900 K": 130}, "doping_at_that_power_factor_per_cm3": {"300 K": 5e+20, "600 K": 6e+20, "900 K": 8e+20}, "seebeck_coefficient_at_that_power_factor_microvolt_per_K": {"300 K": -98, "600 K": -146, "900 K": -167}, "with_a_coefficient_of_at_least_100_microvolt_per_K": {"highest_power_factor_over_relaxation_time_1e10_W_per_m_K2_s": {"300 K": 41}, "doping_at_that_power_factor_per_cm3": {"300 K": 4e+20}, "seebeck_coefficient_at_that_power_factor_microvolt_per_K": {"300 K": -101}}, "gap_of_these_bands_eV": 0.77}, "ground_state": {"method": "r²SCAN+rVV10", "program": "dft", "energy_above_hull_meV_per_atom": 27, "magnetic_order": "none"}, "notes_on_the_results": {"notes": ["The bands are r²SCAN's, corrected by a fit to HSE06's own levels at 43 k-points. Near the edges the fit misses a point that is left out of it by about 7 meV, on average.", "The bands have a gap of 0.77 eV, against a gap of 0.57 eV in r²SCAN with spin–orbit coupling. HSE06 was made self-consistent on a thin k-mesh, which can widen a narrow gap by about 0.05 eV.", "Within 0.3 eV of their bottom, the conduction bands have minima at a point near k = (0.44, −0.35, 0.18) (6 valleys), at a point near k = (0, 0.01, 0.38) (2 valleys, 0.06 eV higher), at a point near k = (0.92, −0.6, 0.12) (6 valleys, 0.10 eV higher) and at a point near k = (0.21, 0.56, 0.44) (6 valleys, 0.29 eV higher). Here k is in the reciprocal axes of the conventional cell. Valleys with a barrier of under 15 meV between them count as one.", "The undoped crystal's own electrons and holes change the coefficient by 10 μV/K or more up to 10¹⁹ per cm³ at 900 K, and the second set's often at heavier doping and lower temperature too. Those values hang on the gap, and on giving electrons and holes the same relaxation time.", "The undoped values hang on the gap, and the coefficient above all on the assumption that electrons and holes have the same relaxation time. At 600 and 900 K the two sets disagree even in its sign, so the bands alone don't settle it. At 600 K they hold only for a perfect crystal, since a real one's defects can outnumber so few carriers. At 300 K the gap is too wide for the sums to give them.", "The highest power factor is sought among the dopings of 10¹⁷ to 10²¹ per cm³ that give the coefficient the carriers' own sign, and leave the Fermi level within 0.5 eV of the gap. At 300 K its coefficient is under 100 μV/K in size, so the carriers' own conduction of heat would leave a poor thermoelectric.", "The remaining notes are on the crystal's structure and ground state.", "The crystal lies 27 meV per atom above another structure of this formula, a measured one (COD 9008580) in space group P3_221, whose strongest bonds, judged by their lengths, form chains."]}, "run_times": {"this_property": ["r²SCAN single point, 2 runs (6 atoms): 6 s (54 k-points) and 9 s (200 k-points) on 4 vCPUs (AMD EPYC).", "r²SCAN single point with band energies, 6 runs (6 atoms, 112 k-points): from 7 s (bands at 23 k-points) to 18 s (bands at 135 k-points) on 4 vCPUs (AMD EPYC), summing to 63 s.", "r²SCAN+SOC single point with band energies, 11 runs (6 atoms, 112 k-points): from 5 s (bands at 5 k-points) to 35 s (bands at 137 k-points) on 16 vCPUs, summing to 3.8 min.", "Gaussian-process model of a hybrid's correction to the bands, 3 runs: 2 to 3 s each on 4 vCPUs (Intel Xeon), summing to 7 s.", "HSE06+SOC single point with band energies, 2 runs (6 atoms, 20 k-points, light settings): 97 s (bands at 16 k-points) and 2.1 min (bands at 21 k-points) on 16 vCPUs (AMD EPYC).", "BoltzTraP2, band interpolation and Boltzmann transport (6 atoms, 7 bands, 796 irreducible k-points): 22 s on 4 vCPUs (Intel Xeon).", "BoltzTraP2, band interpolation and search for valleys (6 atoms, 7 bands, 796 irreducible k-points): 22 s on 4 vCPUs (Intel Xeon).", "Together these used 2.1 vCPU-hours."]}}